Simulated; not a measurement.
{"formula": "ZrNb2Ir", "space_group": "F-43m", "property": "optical response and colour of a metal", "method": {"name": "r²SCAN", "program": "dft", "known_error": "In our tests on 21 metals, its reflectance near 633 nm missed the measured one by 4 percentage points in the median, but by 19 to 28 in copper, TiN and AuAl₂, and in an earlier test by 38 in VN."}, "notes": ["The spectrum is that of independent particles, without local fields or spin–orbit coupling. The free electrons' damping isn't calculated, but taken as 0.1 eV. The transitions between bands are smeared by 0.1 eV, and their lifetimes, which would smooth peaks and dips, are left out.", "A reflectance is a flat surface's at normal incidence, and the colour is that of its mirror reflection in daylight. They and ε are means over polarisations. The film is free-standing and has that mean ε, and the sunlight is AM1.5G. The sphere is far smaller than the wavelength, and a value for a range is a mean over photon energy.", "The lowest plasmon is taken as the first energy at which ε₁ rises through zero with an ε₂ under 2, or under 5 if that zero is sharp. The strongest peak of energy loss can lie far higher. Over 8 eV ε₁ often grazes zero, so the plasmon can be many eV wide, and another zero could have counted. Its energy hasn't been tested against measurement."], "values": {"unscreened_plasma_energy_of_free_electrons_eV": 4.97, "lowest_plasmon_eV": 14.13, "interband_onset_eV": null, "reflectance_percent": {"450 nm": 63, "550 nm": 63, "633 nm": 64, "650 nm": 64}, "permittivity_at_633_nm": {"ε1": -4.7, "ε2": 33}, "interband_ε2": {"0.5 eV": 78, "0.75 eV": 71, "1 eV": 64, "1.25 eV": 71, "1.5 eV": 42, "2 eV": 32, "3 eV": 19, "5 eV": 13}, "plasmonic_quality_−ε1/ε2_at_633_nm": 0.14, "colour_CIELAB": {"L*": 84, "a*": 0, "b*": 0, "C*": 0}, "sunlight_absorbed_by_an_opaque_piece_percent": 33, "daylight_through_a_10_nm_film_percent": 13, "absorption_of_a_small_sphere_in_water_um2_per_um3": {"400 to 700 nm": 10, "700 to 1350 nm": 2.9}, "mean_interband_ε2_from_800_to_2500_nm": 65}, "structure": {"cell": {"a": 6.542}, "sites": [["Zr", "4a", 0, 0, 0], ["Nb", "4b", 0.5, 0.5, 0.5], ["Nb", "4c", 0.25, 0.25, 0.25], ["Ir", "4d", 0.75, 0.75, 0.75]], "relaxed_in": "r²SCAN", "starting_structure": "a calculated one from the Open Quantum Materials Database"}, "ground_state": {"method": "r²SCAN", "program": "dft", "energy_above_hull_meV_per_atom": 108, "magnetic_order": "none"}, "notes_on_the_results": {"notes": ["The mean ε₁ first rises through zero at 0.83 eV, but with an ε₂ of 71 that is too damped to count as a plasmon. The lowest zero that is sharp, or has little loss, is the plasmon at 14.13 eV.", "The mean ε₂ of the transitions between bands is already over 1 at 0.3 eV, the lowest energy that is looked at, so no onset is given. A clear window, in which it stays under 1 just above the plasmon, is looked for only where the plasmon lies under 5 eV.", "The absorption of a small sphere of it in water has no strong, clear peak between 0.5 and 5 eV, but rises to 40 μm² per μm³ by 5 eV. The sphere's plasmon needs ε₁ near −3.5 and a small ε₂."]}, "run_times": {"this_property": ["r²SCAN single point with independent-particle optics (4 atoms, 1,024 k-points, 70 bands, k·p interpolation between the k-points): 40 s on 4 vCPUs (AMD EPYC)."]}}